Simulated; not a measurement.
{"formula": "Sc2SiP", "space_group": "Cmcm", "property": "orbital make-up of the electronic states", "method": {"name": "r²SCAN, with Löwdin's projections of the states", "program": "our DFT code", "known_error": "In our tests on 61 crystals, our DFT code and VASP agreed within 0.05 eV on a centre and 1 point on a share nine times in ten, but another choice of orbitals often changes a share by 10 to 60% of itself, and typically moves a centre by 0.1 eV, or by 0.3 for an early metal's d and 0.7 for a metal's p."}, "notes": ["Our DFT code projects the states on free atoms' orbitals, made orthogonal by Löwdin's method, and our own script averages over energy, so counts and shares are approximate.", "A shell's centre is the mean energy of the middle 80% of its filled states, over all its element's atoms, and its marks are the means around their 10% and 90% points. Its count includes its share of the bonds, so a formally empty shell has one too.", "Energies are from the Fermi level, and states are counted down to −17 eV. A shell may have gaps between its marks, so its centre is a mean and needn't be a level. Weight in a distant band can pull a mark far out, and the centre too.", "Densities of states are of both spins, and are converged to about 5%, except beside narrow peaks and in dips. Those at the Fermi level are averaged over about 0.1 eV, so beside a steep edge they take in its tail.", "The rest of the states lies in shells that aren't named, such as most elements' outer s, or in no orbital, as between the atoms. Most metals' empty p shells aren't projected on, so their neighbours' counts and shares take in part of that weight.", "The d shell of Sc is wide enough to take in part of the neighbours' states, so its weight in the filled states and at the Fermi level can be too high."], "structure": {"cell": {"a": 3.897, "b": 20.636, "c": 3.7}, "sites": [["Sc", "4c", 0, 0.0653, 0.25], ["Sc", "4c", 0, 0.3139, 0.25], ["Si", "4c", 0, 0.4609, 0.25], ["P", "4c", 0, 0.1877, 0.25]], "relaxed_in": "r²SCAN", "starting_structure": "a calculated one from the Alexandria database"}, "values": {"filled_shells": {"Sc 3d": {"electrons_per_atom": 1.9, "centre_eV": -2.36, "lower_mark_eV": null, "upper_mark_eV": -0.4}, "Si 3p": {"electrons_per_atom": 3.1, "centre_eV": -3.26, "lower_mark_eV": null, "upper_mark_eV": -1.3}, "P 3p": {"electrons_per_atom": 4.1, "centre_eV": -2.89, "lower_mark_eV": -4.3, "upper_mark_eV": -1.7}}, "states_at_the_fermi_level_per_eV_per_atom": 0.31, "mean_states_per_eV_per_atom_in_ranges_from_the_fermi_level": {"−1.5 to 0 eV": 0.28, "−0.3 to 0 eV": 0.34, "0 to 0.3 eV": 0.29, "0 to 1.5 eV": 0.49}, "shares_at_the_fermi_level_percent": {"Sc 3d": 74, "Si 3p": 15, "P 3p": 4, "the rest": 7}, "states_at_the_fermi_level_per_eV_per_atom_of_its_element": {"Sc 3d": 0.45, "Si 3p": 0.19, "P 3p": 0.052}}, "ground_state": {"method": "r²SCAN", "program": "our DFT code", "energy_above_hull_meV_per_atom": 16, "magnetic_order": "none"}, "notes_on_the_results": {"notes": ["Part of Sc 3d lies far down, among the s bands, which pull its lower mark down to −6.9 eV, so that isn't given as a value.", "Part of Si 3p lies far down, among the s bands, which pull its lower mark down to −7.0 eV, so that isn't given as a value.", "Within 1.5 eV of the Fermi level the density of states, per eV and atom and averaged over about 0.1 eV, is highest (0.89) at +1.35 eV. Within 1.5 eV of the Fermi level it is lowest (0.14) at −1.00 eV."]}, "run_times": {"this_property": ["Our DFT code, r²SCAN single point with density of states (8 atoms, 810 k-points, 5,202-point k-mesh for the density of states): 33 s on 16 vCPUs (AMD EPYC)."]}}